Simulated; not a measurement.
{"material": "amorphous Ta₀.₆Ge₀.₄O₂.₃ on GaN", "family": "amorphous insulators on GaN and silicon carbide", "design": {"channel": "GaN", "host": "Ta", "guest": "Ge", "share": 0.4, "nitrogen": 0}, "what": "band alignment of amorphous Ta₀.₆Ge₀.₄O₂.₃ on GaN(0001)", "method": "The line-up is the mean of 10 stacks in r²SCAN, and the insulator's edges are the median of 6 vibrating cells in dielectric-dependent PBE0. All were quenched with the learned potential PET-MAD. The channel's edges are HSE06's, with spin–orbit coupling. The code is our DFT code, but for the channel's lattice and spin–orbit shift and the permittivity, which are VASP's. The interfaces are abrupt, with no interlayer. A stack has a gap if r²SCAN gives it over 0.3 eV at its one k-point. The others are averaged in, and the barriers are unsound if they are the majority. The optical permittivity is from r²SCAN in VASP.", "check_against_measurements": {"summary": "Barriers for holes were compared with 18 photoemission values from three groups, mostly of simple oxides on GaN. A change of insulator within one group's values was 0.63 eV off, against 1.03 eV for predicting no change, but among the metal oxides alone it was hardly better than predicting no change. Barriers for electrons failed the same check (1.6 eV off, no better than no change), and oxynitrides, the interface's own dipole and the other properties are unchecked.", "properties": {"barrier for holes": {"bar": "missed, with an error in a change of 0.63 eV, where 0.5 was allowed and predicting no change gives 1.03", "least_change_taken_as_resolved": "0.65 eV"}}, "failed": {"barrier for electrons": "an error in a change of 1.63 eV, against a bar of 0.50 and 1.60 for predicting no change"}}, "known_limit": "Against 12 measured cases on GaN and SiC, ten of this method's conduction edges were within about 0.8 eV, as often high as low. MgO's was about 3 eV too low, and that of an oxide of Al and Ti 1.5 eV too high. So a change in the barrier for electrons between insulators was no better than predicting none.", "caveats": ["By our own rule, a cell is partly crystallised if its cations' strongest Bragg peak is over half a perfect crystal's. Glassy ones have 0.15 to 0.4 of it, and some lie between.", "The hybrid's gaps of these glasses can miss those of real films by about 2 eV either way. Silica's is 9.9 eV against a measured 8.9 (Afanas'ev and Stesmans, 2000), and MgO's barriers on GaN are 2.3 eV for holes and 0.1 for electrons, against a measured 1.2 and 2.8 (Supardan and colleagues, 2019)."], "against_photoemission": "This very pair wasn't compared. In the check's Ta₂O₅ on GaN, the insulator's conduction edge over the channel's valence edge is 0.78 eV above one group's measured value, and the barrier for holes is 0.44 eV above one group's measured value. This design may miss by another amount.", "percent_of_stacks_with_a_gap": 100.0, "channel_gap_ev": 3.154, "values": {"electron_barrier_ev": 1.535, "hole_barrier_ev": 1.569, "insulator_gap_ev": 6.258, "density_g_cm3": 5.587, "optical_permittivity": 3.335}, "standard_errors_of_sampling": {"electron_barrier_ev": 0.086, "hole_barrier_ev": 0.07, "insulator_gap_ev": 0.09, "density_g_cm3": 0.075, "optical_permittivity": 0.034}, "partly_crystallised_but_counted_with_the_rest": {"stacks": "0 of 10", "cells_of_the_glass": "0 of 6"}, "definitions": "The barrier for holes is the channel's valence edge less the insulator's, and that for electrons is the insulator's conduction edge less the channel's. By our own rule, the glass's valence edge passes over one filled level for every 20 anions, which in oxides usually puts it 0.2 to 0.7 eV under the highest, and with nitrogen can put it further. Its conduction edge passes over up to as many empty levels that are spread over fewer than ten atoms.", "run_times": ["r²SCAN and HSE06 on the channel's crystal in our DFT code (4 atoms): 11 s on 16 vCPUs (Intel Xeon).", "melt, quench and vibrations of the glass with PET-MAD, 6 runs (99 atoms): 1,919 to 2,270 s each on 4 vCPUs (AMD EPYC).", "r²SCAN relaxation of the glass in our DFT code, 6 runs (99 atoms): 188 to 647 s each on 16 vCPUs (AMD EPYC, Intel Xeon).", "levels of the glass in our DFT code, once with HSE06 and twice with dielectric-dependent PBE0, 6 runs (99 atoms): 262 to 554 s each on 16 vCPUs (AMD EPYC, Intel Xeon).", "melt and quench of the insulator on the channel with PET-MAD, 10 runs (286 atoms): 728 to 1,750 s each on 16 vCPUs (AMD EPYC, Intel Xeon).", "r²SCAN relaxation of the stack in our DFT code, 10 runs (376 atoms): 427 to 840 s each on 16 vCPUs (AMD EPYC, Intel Xeon)."]}